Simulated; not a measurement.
{"formula": "MnPdRh2S8", "space_group": "P2/m", "property": "electric field gradients and quadrupole couplings", "method": {"name": "r²SCAN", "program": "dft", "known_error": "In our tests on 74 crystals, none a known magnet or with a U, 83 quadrupole couplings lay typically 10% from the measured ones, but small ones can be far off, and in four salts with nearly degenerate d orbitals Fe's Mössbauer splittings were mostly 1.6 to 3 times too large."}, "notes": ["The gradients are for atoms at rest. Vzz is the tensor's principal value of largest size. A coupling is the size of eQVzz/h, for the isotope's tabulated quadrupole moment Q (Stone, IAEA, INDC(NDS)-0833, 2021). A site's number counts its element's sites in the structure's order.", "The gradients are those of the magnetic state, whose order, uneven filling of the orbitals or slight distortion can give a site a gradient or an asymmetry that the structure's symmetry forbids. Where it makes a site's atoms differ, the largest is given. An NQR line leaves out the hyperfine field of that order, which would split it.", "The remaining notes are on the crystal's structure and ground state.", "Without a U, r²SCAN can turn an insulating sulfide or selenide with moments into a metal, as r²SCAN did GaV₄S₈ in our tests, though most such metals had no gap in HSE06 either.", "r²SCAN can give a metal moments that are too large, or that the real one lacks, and can choose the wrong order."], "caution": "Some of these results are doubtful; see the notes after them.", "values": {"sites": {"Mn": {"Vzz_1e21_V_per_m2": 0.48, "asymmetry": 0.55, "Vzz_axis": "at 54° to its shortest bond (to S)", "isotope": "55Mn", "quadrupole_coupling_size_MHz": 3.81, "highest_NQR_line_MHz": 1.09}, "Pd": {"Vzz_1e21_V_per_m2": null}, "Rh": {"Vzz_1e21_V_per_m2": 3.82, "asymmetry": 0.16}, "S1": {"Vzz_1e21_V_per_m2": 18.6, "asymmetry": 0.25, "isotope": "33S", "quadrupole_coupling_size_MHz": 31.2, "highest_NQR_line_MHz": 15.8}, "S2": {"Vzz_1e21_V_per_m2": 16.4, "asymmetry": 0.04, "isotope": "33S", "quadrupole_coupling_size_MHz": 27.5, "highest_NQR_line_MHz": 13.7}, "S3": {"Vzz_1e21_V_per_m2": 18.6, "asymmetry": 0.56, "isotope": "33S", "quadrupole_coupling_size_MHz": 31.3, "highest_NQR_line_MHz": 16.4}}}, "structure": {"cell": {"a": 4.719, "b": 7.374, "c": 5.886, "beta": 89.55}, "sites": [["Mn", "1a", 0, 0, 0], ["Pd", "1b", 0, 0.5, 0], ["Rh", "2l", 0.5, 0.2504, 0.5], ["S", "2m", 0.1877, 0, 0.3997], ["S", "2n", 0.1857, 0.5, 0.4017], ["S", "4o", 0.3297, 0.2528, 0.884]], "relaxed_in": "r²SCAN", "starting_structure": "a calculated one from the Alexandria database"}, "ground_state": {"method": "r²SCAN", "program": "dft", "energy_above_hull_meV_per_atom": 137, "magnetic_order": "ferrimagnetic"}, "notes_on_the_results": {"notes": ["In 10²¹ V/m², Vzz comes out as −2.96 (asymmetry 0.48) at Pd. That isn't given as a value, since it's what is left of large parts that cancel, on which our codes have disagreed.", "By Löwdin's projections, Mn's d orbitals hold 5.41 electrons, and dxy + dx²−y² − (dxz + dyz)/2 − dz² is +0.02, with z along the axis of Vzz. These counts move charge from anions to cations, so they compare only between sites with like neighbours, and to about 0.03 electron. A positive imbalance makes Vzz more positive, but uneven p orbitals, which aren't counted, often outweigh it.", "At Rh, S1, S2 and S3, a coarser mesh of k-points may change the gradient by up to a quarter, or by 0.04 × 10²¹ V/m² where it is small."]}, "run_times": {"this_property": ["r²SCAN single point with electric field gradients, 2 runs (12 atoms, spin-polarised): 41 s (420 k-points) and 1.7 min (924 k-points) on 16 vCPUs (AMD EPYC).", "r²SCAN single point (12 atoms, 420 k-points, spin-polarised): 57 s on 16 vCPUs (AMD EPYC).", "Together these used 54 vCPU-minutes."]}}